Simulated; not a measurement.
{"formula": "YSc3S6", "space_group": "P2_1/m", "property": "lattice thermal conductivity", "of": {"temperature_K": 300}, "method": {"name": "the phonons' Boltzmann equation with three-phonon, four-phonon and isotope scattering, and wave-like tunnelling between branches, on forces from r²SCAN", "program": "The DFT code, phono3py 4.13 and FourPhonon 1.3, with our own scripts for the force constants", "known_error": "In our test of r²SCAN near 300 K on 44 crystals that are bonded in three dimensions, it lay typically 13% above single crystals' measured values and 50% above polycrystals', and one in ten was off by a factor of 2."}, "notes": ["The crystal is taken as perfectly ordered, and any mixing of its elements on one kind of site, as in a solid solution, would usually lower the conductivity, and greatly if their masses differ widely.", "The conductivity is a mean over directions, for the perfect lattice as it is at 0 K, whether or not that survives to this temperature.", "The force constants were fitted to the forces in 70 randomly displaced supercells, with Born charges found by perturbation theory with r²SCAN.", "The strongest bonds set the cubic forces' share, which says little of a loosely held atom.", "The carriers' medians are weighted by the heat that each mode carries, and that of the free path needn't be the product of the other two. These medians follow whichever modes still carry the heat, so more scattering can raise them.", "The carriers' speed along a direction is only its part that way, and the figures that name no direction are of the mean.", "Branches are counted from the lowest at each wavevector.", "The phonons' mesh has 325 wavevectors, and a listed mode's share of the heat is that of all its equivalent wavevectors together. The modes nearest Γ also stand for the longer waves that the mesh misses, so their shares, and those of the lowest frequencies, depend on the mesh.", "Tunnelling between branches is in the conductivity, and is left out of the shares of the heat and of the medians.", "An element's sites are numbered in the order in which the structure lists them.", "Wavevectors q are in the reciprocal axes of the conventional cell."], "structure": {"cell": {"a": 10.63, "b": 3.762, "c": 10.804, "beta": 109.54}, "sites": [["Y", "2e", 0.0488, 0.25, 0.1974], ["Sc", "2e", 0.1612, 0.25, 0.5878], ["Sc", "2e", 0.441, 0.25, 0.3348], ["Sc", "2e", 0.682, 0.25, 0.9992], ["S", "2e", 0.1177, 0.25, 0.965], ["S", "2e", 0.3929, 0.25, 0.559], ["S", "2e", 0.4744, 0.25, 0.1129], ["S", "2e", 0.7335, 0.25, 0.7697], ["S", "2e", 0.7995, 0.25, 0.2504], ["S", "2e", 0.92, 0.25, 0.5913]], "relaxed_in": "r²SCAN", "starting_structure": "a calculated one from the Alexandria database"}, "values": {"conductivity_W_per_m_K": 3.1, "conductivity_by_axis_W_per_m_K": {"a": 1.8, "b": 4.7, "c": 2.8}, "principal_conductivities_W_per_m_K": [1.8, 3.0, 4.7], "isotopically_pure_conductivity_W_per_m_K": 3.2, "conductivity_in_100_nm_grains_W_per_m_K": 2.5, "conductivity_by_axis_within_one_100_nm_grain_W_per_m_K": {"a": 1.5, "b": 3.7, "c": 2.1}, "frequency_below_which_heat_is_carried_in_100_nm_grains_cm-1": {"50%": 88, "90%": 223}, "percent_of_heat_by_the_lowest_three_branches_in_100_nm_grains": 47, "lattice_thermal_diffusivity_mm2_per_s": 1.7, "isochoric_heat_capacity_MJ_per_m3_K": 1.84, "heat_carriers": {"median_free_path_nm": 17, "median_speed_km_per_s": 3.0, "median_lifetime_ps": 5.4, "percent_of_heat_capacity_that_carries_half_the_heat": 1.1}, "heat_carriers_along_the_best_direction": {"median_speed_km_per_s": 2.2, "median_lifetime_ps": 4.0, "percent_of_heat_capacity_that_carries_half_the_heat": 1.5}, "heat_carriers_along_the_worst_direction": {"median_speed_km_per_s": 1.7, "median_lifetime_ps": 5.4, "percent_of_heat_capacity_that_carries_half_the_heat": 0.57}, "frequency_below_which_heat_is_carried_cm-1": {"50%": 68, "90%": 189}, "percent_of_heat_by_frequency_cm-1": {"0 to 50": 34, "50 to 100": 34, "100 to 150": 16, "150 to 200": 8, "200 to 250": 3, "250 to 300": 3, "over 300": 3}, "percent_of_heat_by_branch": {"1": 12, "2": 24, "3": 21, "4": 5, "5": 3, "6": 3, "7 to 60": 31}, "modes_that_carry_the_most_heat": [{"branch": 3, "at": "q = (0, 1/13, 0)", "equivalent_wavevectors": 2, "frequency_cm-1": 45, "speed_km_per_s": 6.5, "lifetime_ps": 25, "percent_of_heat": 4.8}, {"branch": 3, "at": "q = (0, 0, 1/5)", "equivalent_wavevectors": 2, "frequency_cm-1": 45, "speed_km_per_s": 6.7, "lifetime_ps": 24, "percent_of_heat": 4.4}, {"branch": 3, "at": "q = (0, 1/13, 1/5)", "equivalent_wavevectors": 4, "frequency_cm-1": 62, "speed_km_per_s": 6.3, "lifetime_ps": 12, "percent_of_heat": 3.3}, {"branch": 2, "at": "q = (1/5, 1/13, 0)", "equivalent_wavevectors": 4, "frequency_cm-1": 36, "speed_km_per_s": 3.6, "lifetime_ps": 24, "percent_of_heat": 2.3}, {"branch": 2, "at": "q = (0, 1/13, 1/5)", "equivalent_wavevectors": 4, "frequency_cm-1": 36, "speed_km_per_s": 3.7, "lifetime_ps": 23, "percent_of_heat": 2.3}, {"branch": 2, "at": "q = (0, 1/13, 0)", "equivalent_wavevectors": 2, "frequency_cm-1": 25, "speed_km_per_s": 3.7, "lifetime_ps": 29, "percent_of_heat": 1.8}, {"branch": 2, "at": "q = (0, 0, 1/5)", "equivalent_wavevectors": 2, "frequency_cm-1": 24, "speed_km_per_s": 3.6, "lifetime_ps": 32, "percent_of_heat": 1.7}, {"branch": 3, "at": "q = (1/5, 1/13, 0)", "equivalent_wavevectors": 4, "frequency_cm-1": 56, "speed_km_per_s": 5.5, "lifetime_ps": 6.7, "percent_of_heat": 1.5}], "heat_capacity_weighted_anharmonic_linewidth_percent_of_frequency": 1.6, "cubic_forces_at_classical_thermal_displacements_percent_of_harmonic": 17, "four_phonon_percent_of_heat_carrying_phonons_scattering": 6, "tunnelling_percent_of_conductivity": 12}, "ground_state": {"method": "r²SCAN", "program": "dft", "energy_above_hull_meV_per_atom": 30, "magnetic_order": "none"}, "notes_on_the_results": {"notes": ["The direction of the lowest principal value lies 2° from a.", "The conductivity would be 6% higher without four-phonon scattering, and 2% lower in the relaxation-time approximation.", "Our own correction for the longest sound waves, which phono3py's mesh samples poorly, gives 12% of the conductivity.", "The grains' walls are taken to scatter every phonon. The conductivity in grains includes 0.38 W/(m K) of tunnelling, which was calculated again with the walls' scattering added to the modes' widths. The values by axis within one grain include tunnelling.", "Tunnelling isn't calculated again for the mean values without four-phonon scattering and with one isotope of each element, but is held at 0.38 W/(m K).", "By the fitted force constants, the lowest optical mode at Γ is 71 cm⁻¹, moving the atoms mostly along b, with 49% of its kinetic energy on Sc (21% on Sc1 and 19% on Sc3) and 46% on S (15% on S3 and 12% on S5); and the lowest mode of the waves that double the cell, at q = (1/2, 0, 0), is 37 cm⁻¹, moving the atoms mostly along c, with 39% of its kinetic energy on S (12% on S1), 31% on Sc (17% on Sc3 and 13% on Sc1) and 30% on Y. Under 40 cm⁻¹ the fit can be off by tens of cm⁻¹, and can hide a weak instability. A mode can be low because its atoms are heavy, so these shares needn't show which atom is held most loosely.", "A separate calculation of its harmonic spectrum, by frozen waves, found no imaginary mode at its own wavevectors.", "The remaining notes are on the crystal's structure and ground state.", "The crystal lies 30 meV per atom above another structure of this formula, one from our own calculations in space group C2/m.", "At its size, the gap in r²SCAN is typically 20 to 40% too narrow, by our tests, and can be under half the real one."]}, "run_times": {"this_property": ["Drawing of randomly displaced supercells: 3 s on 4 vCPUs (AMD EPYC).", "r²SCAN single point, 74 runs: from 10 s (60 atoms, 2×2×2 k-mesh) to 67 s (100 atoms, 18 k-points) on 16 vCPUs, summing to 27 min.", "r²SCAN DFPT permittivity and Born charges with their ground state (20 atoms, 56 k-points, further k-points of its own for the field's response): 67 s on 16 vCPUs (AMD EPYC).", "phono3py and FourPhonon, phonon Boltzmann transport with three-phonon scattering and randomly sampled four-phonon processes, after a fit of force constants to given forces (20 atoms, 325 three-phonon q-points): 7.4 min on 16 vCPUs (AMD EPYC).", "Together these used 9.4 vCPU-hours."]}}